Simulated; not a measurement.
{"formula": "Li4FeNbTe2O12", "space_group": "P1", "property": "Bader charges", "method": {"name": "r²SCAN+U (U = 2.5 eV on Fe), with Bader's analysis of the density", "program": "our DFT code", "known_error": "In our tests on over 100 crystals, our DFT code's and VASP's mean charges of an element differed by 0.01 e in the median, and by about 0.3 e at most, in perchlorates, where our DFT code's match a calculation with all the electrons."}, "notes": ["Sites are numbered by element in the order of the structure's list, and are given only where an element's atoms differ by 0.05 e or more.", "A Bader charge is not an oxidation state: in a salt it's usually smaller, and in an alloy it also counts how the atoms share the space.", "Our own script averages the atoms' charges, and gives any maximum of the density on a bond between two like atoms of a non-metal or metalloid to those atoms.", "The values leave out spin–orbit coupling.", "The remaining notes are on the crystal's structure and ground state.", "In our tests on oxides, the gap in r²SCAN with a U missed measured ones by 0.5 eV on average, and was about as often too wide as too narrow.", "r²SCAN+U can choose the wrong magnetic order, or give one to a crystal that really has none."], "caution": "The crystal's structure or ground state is in some doubt; see the notes after the results.", "values": {"mean_charges_e": {"Li": 0.9, "Fe": 1.99, "Nb": 2.93, "Te": 3.49, "O": -1.29}, "charges_of_unlike_sites_e": {"O1": -1.3, "O2": -1.26, "O3": -1.29, "O4": -1.34, "O5": -1.25, "O6": -1.3, "O7": -1.26, "O8": -1.31, "O9": -1.29, "O10": -1.34, "O11": -1.27, "O12": -1.3}, "mean_basin_volumes_Å3": {"Li": 3.0, "Fe": 7.6, "Nb": 8.9, "Te": 8.3, "O": 13.2}}, "structure": {"cell": {"a": 5.09, "b": 5.394, "c": 7.419, "alpha": 85.56, "beta": 89.89, "gamma": 89.93}, "sites": [["Li", "1a", 0, 0, 0], ["Li", "1a", 0.0044, 0.0303, 0.5373], ["Li", "1a", 0.5013, 0.3637, 0.9437], ["Li", "1a", 0.5076, 0.4785, 0.5261], ["Fe", "1a", 0.0031, 0.4442, 0.7315], ["Nb", "1a", 0.5035, 0.9204, 0.2369], ["Te", "1a", 0.0039, 0.4284, 0.2288], ["Te", "1a", 0.4997, 0.9219, 0.7334], ["O", "1a", 0.1286, 0.4082, 0.9893], ["O", "1a", 0.1884, 0.1119, 0.2891], ["O", "1a", 0.2001, 0.7447, 0.6587], ["O", "1a", 0.3151, 0.2241, 0.6688], ["O", "1a", 0.3181, 0.603, 0.2936], ["O", "1a", 0.3774, 0.9294, 0.98], ["O", "1a", 0.6313, 0.9142, 0.4824], ["O", "1a", 0.6694, 0.6089, 0.7825], ["O", "1a", 0.704, 0.2296, 0.16], ["O", "1a", 0.8045, 0.1045, 0.7866], ["O", "1a", 0.8238, 0.7342, 0.1628], ["O", "1a", 0.8786, 0.4073, 0.4686]], "relaxed_in": "r²SCAN+U (U = 2.5 eV on Fe)", "starting_structure": "a calculated one from the Alexandria database"}, "ground_state": {"method": "r²SCAN+U", "program": "our DFT code", "energy_above_hull_meV_per_atom": 13, "magnetic_order": "antiferromagnetic"}, "notes_on_the_results": {"notes": ["The remaining notes are on the crystal's structure and ground state.", "The crystal's relaxation moved far from the starting structure."]}, "run_times": {"this_property": ["Our DFT code, r²SCAN+U single point with Bader charges (40 atoms, 96 k-points, spin-polarised): 2.1 min on 16 vCPUs (AMD EPYC)."]}}